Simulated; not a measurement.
{"formula": "Ba3Cu2Al2F16", "space_group": "P2_1", "property": "effective masses", "method": {"name": "r²SCAN without spin–orbit coupling or phonons, as the bare bands' conductivity masses, averaged over each edge's carriers at 300 K", "program": "The DFT code and BoltzTraP2 26.3.1", "known_error": "We have no test on magnets or on bands as narrow as its electrons' and holes', whose masses depend strongly on the functional, and whose real carriers often hop as small polarons."}, "notes": ["A carrier's mass is the harmonic mean over directions.", "The distance to the next band is the least at one k-point, among the states within 0.1 eV of the edge.", "A density-of-states mass is that of one band with both spins which would hold as many carriers.", "The moments are held in their order, which a real crystal may have lost at 300 K. Another order, even of nearly the same energy, can halve or double a heavy mass.", "Values are capped at 50 mₑ. A heavier mass is only rough, and the interpolation's noise can make it far too light.", "Coordinates of k are in the reciprocal axes of the conventional cell.", "The remaining notes are on the crystal's structure and ground state.", "r²SCAN can choose the wrong magnetic order, or give one to a crystal that really has none."], "caution": "Some of these results are doubtful; see the notes after them.", "values": {"electron_mass_mₑ": "over 50", "electron_masses_by_direction_mₑ": {"along b": "over 50", "along a": "over 50", "normal to the ab plane": "over 50"}, "electron_density_of_states_mass_mₑ": 17, "effective_density_of_conduction_states_at_300_K_per_cm3": 1.8e+21, "conduction_bottom_at": "zone-boundary point k = (0.5, 0, 0)", "distance_to_the_next_conduction_band_of_its_spin_eV": 0.0, "distance_to_the_conduction_bottom_of_the_other_spin_eV": 0.07, "hole_mass_mₑ": "over 50", "hole_masses_by_direction_mₑ": {"along b": "over 50", "along a": "over 50", "normal to the ab plane": "over 50"}, "hole_density_of_states_mass_mₑ": 17, "effective_density_of_valence_states_at_300_K_per_cm3": 1.8e+21, "valence_top_at": "Γ", "distance_to_the_next_valence_band_of_its_spin_eV": 0.0, "distance_to_the_valence_top_of_the_other_spin_eV": 0.1}, "structure": {"cell": {"a": 7.342, "b": 5.305, "c": 15.983, "beta": 96.51}, "sites": [["Ba", "2a", 0.165, 0, 0.1146], ["Ba", "2a", 0.2532, 0.0716, 0.53], ["Ba", "2a", 0.3111, 0.019, 0.8163], ["Cu", "2a", 0.2157, 0.5481, 0.3047], ["Cu", "2a", 0.4375, 0.0726, 0.3291], ["Al", "2a", 0.0804, 0.5816, 0.6593], ["Al", "2a", 0.33, 0.5256, 0.9755], ["F", "2a", 0.0337, 0.3868, 0.3663], ["F", "2a", 0.0518, 0.6318, 0.2099], ["F", "2a", 0.0571, 0.6328, 0.7675], ["F", "2a", 0.1022, 0.56, 0.5464], ["F", "2a", 0.1379, 0.9282, 0.3623], ["F", "2a", 0.1435, 0.7358, 0.9471], ["F", "2a", 0.1851, 0.2585, 0.956], ["F", "2a", 0.2089, 0.2995, 0.678], ["F", "2a", 0.2925, 0.7644, 0.6707], ["F", "2a", 0.3015, 0.5362, 0.0841], ["F", "2a", 0.367, 0.2534, 0.2307], ["F", "2a", 0.3893, 0.3945, 0.3894], ["F", "2a", 0.4001, 0.5148, 0.8727], ["F", "2a", 0.4057, 0.7614, 0.2632], ["F", "2a", 0.4699, 0.8206, 0.9925], ["F", "2a", 0.4997, 0.4195, 0.5674]], "relaxed_in": "r²SCAN", "starting_structure": "a measured one from the Crystallography Open Database"}, "ground_state": {"method": "r²SCAN", "program": "dft", "energy_above_hull_meV_per_atom": 0, "magnetic_order": "ferrimagnetic"}, "notes_on_the_results": {"notes": ["The conduction band comes within 0.02 eV of its bottom at the zone-boundary point k = (0, 0, 0.5) too.", "Electrons, whose edge lies at the zone-boundary point k = (0.5, 0, 0): 57 mₑ along b, 1200 along a and 50000 normal to the ab plane, with a harmonic mean of 160. Their band comes within 0.02 eV of that edge at the zone-boundary point k = (0, 0, 0.5), where the gap counts as direct. Their density-of-states mass, that of one band with both spins which would hold as many carriers as all their valleys do, is 17.2 mₑ. Two bands of one spin meet at the edge. The other spin's edge lies about 0.07 eV higher.", "The valence band comes within 0.02 eV of its top at the zone-boundary point k = (0, 0, 0.5) too.", "Holes, whose edge lies at Γ: 60 mₑ along b, 810 along a and over 100000 normal to the ab plane, with a harmonic mean of 170. Their band comes within 0.02 eV of that edge at the zone-boundary point k = (0, 0, 0.5), where the gap counts as direct. Their density-of-states mass, that of one band with both spins which would hold as many carriers as all their valleys do, is 17.1 mₑ. Two bands of one spin meet at the edge. The other spin's edge lies about 0.10 eV lower.", "The gap of these bands, 1.70 eV, is well under HSE06's, 5.09, but HSE06 can overstate the gaps of such compounds, so either may be the nearer.", "The remaining notes are on the crystal's structure and ground state.", "Its opposed Cu moments are equal, as in an antiferromagnet, and it counts as ferrimagnetic only because no symmetry relates their sites.", "Without a U, the gap in r²SCAN of a compound with moments on an open d shell can be several times too narrow."]}, "run_times": {"this_property": ["r²SCAN single point with band energies, 7 runs (46 atoms, 60 k-points, spin-polarised): from 2.0 min (bands at 24 k-points) to 6.5 min (bands at 160 k-points) on 16 vCPUs (AMD EPYC), summing to 31 min.", "BoltzTraP2, band interpolation and Boltzmann transport (46 atoms, 8 bands, 33 irreducible k-points): 4 s on 4 vCPUs (AMD EPYC).", "Together these used 8.3 vCPU-hours."]}}